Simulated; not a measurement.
{"formula": "Tl4MgU3Te8", "space_group": "R-3m", "property": "plasma frequency and Fermi velocity", "method": {"name": "r²SCAN+rVV10", "program": "The DFT code and BoltzTraP2 26.3.1", "known_error": "In our tests on 28 metals, its plasma frequencies missed the measured ones by 13% in the median and were mostly too high, most of all in the magnets Fe and FeSn, at 1.7 and 2.6 times the measured."}, "notes": ["BoltzTraP2 interpolated the bands from 338 irreducible k-points. The sums over the Fermi surface are at 300 K, without spin–orbit coupling. The plasma frequency is Drude's, unscreened. All electrons are taken to have one mean free path λ, which isn't calculated. Correlations that make electrons heavier are left out.", "In reality an actinide's 5f bands are much changed by spin–orbit coupling and by correlation, which are left out, so these figures are only a rough guide wherever those bands reach the Fermi level.", "These are the figures of the magnetic order that is given, and can change much with that order.", "The remaining notes are on the crystal's structure and ground state.", "A partly filled 5f shell has several states in r²SCAN, and a calculation can end in one that is up to 0.1 eV per atom above the lowest, with another gap and another ranking of the magnetic orders. In our tests, r²SCAN's volumes for metals with moments on uranium ran from 4% too small to 7% too large.", "DFT can miss strong correlation in the 5f bands of uranium, so the real states at the Fermi level may be quite different.", "r²SCAN+rVV10 can give a metal moments that are too large, or that the real one lacks, and can choose the wrong order."], "caution": "The crystal's structure or ground state is in some doubt; see the notes after the results.", "values": {"plasma_frequency_eV": 1.29, "rms_fermi_velocity_1e5_m_per_s": 3.37, "resistivity_times_mean_free_path_1e-16_ohm_m2": 101, "lowest_plasma_frequency_eV": 0.3, "highest_plasma_frequency_eV": 1.57, "resistivity_times_mean_free_path_along_best_axis_1e-16_ohm_m2": 69.1, "resistivity_times_mean_free_path_along_worst_axis_1e-16_ohm_m2": null, "spin_polarisation_of_current_percent": 100}, "structure": {"cell": {"a": 8.861, "c": 24.353}, "sites": [["Tl", "3a", 0, 0, 0], ["Tl", "9e", 0.5, 0, 0], ["Mg", "3b", 0, 0, 0.5], ["U", "9d", 0.5, 0, 0.5], ["Te", "6c", 0, 0, 0.2404], ["Te", "18h", 0.1629, 0.8371, 0.5714]], "relaxed_in": "r²SCAN+rVV10", "starting_structure": "a calculated one from the Alexandria database"}, "ground_state": {"method": "r²SCAN+rVV10", "program": "dft", "energy_above_hull_meV_per_atom": 1, "magnetic_order": "ferromagnetic", "kind_of_order_is_decided_in_this_method": false}, "notes_on_the_results": {"notes": ["The plasma frequency is 1.57 eV in the ab plane and 0.30 along c, with a root mean square of 1.29.", "The resistivity times λ is 69.1 × 10⁻¹⁶ Ω m² in the ab plane and 1600 along c, with a harmonic mean of 101. A product of over 999 isn't given as a value, since it is only rough, and the k-mesh's noise can make it far too low.", "The mean plasma frequency is 1.29 eV for the majority spin and 0.00 eV for the minority spin, which add in squares. In these sums the two spins have 0.19 and 0.00 states per eV and atom. With one relaxation time, the current's spin polarisation is 100%, in favour of the majority spin.", "The remaining notes are on the crystal's structure and ground state.", "The ground state's moments on uranium are the spins alone, without the orbital moments that spin–orbit coupling brings. The real moments on uranium, and their order, may be quite different, and in many such metals they vanish.", "The magnetic order is undecided, since a further order might lie lower by a rougher run, and the search that included it couldn't be completed."]}, "run_times": {"this_property": ["r²SCAN+rVV10 single point with band energies, with its SCF unconverged, 14 runs (16 atoms, 8×8×8 k-mesh, spin-polarised): from 4.8 min (bands at 138 k-points) to 29 min (bands at 338 k-points) on 16 vCPUs, summing to 2.8 h.", "r²SCAN+rVV10 single point with band energies, 7 runs (16 atoms, 8×8×8 k-mesh, spin-polarised): from 10 min (bands at 24 k-points) to 19 min (bands at 320 k-points) on 32 vCPUs, summing to 95 min.", "BoltzTraP2, band interpolation and Boltzmann transport, 4 runs (16 atoms, 7 bands): from 2 s (24 irreducible k-points) to 3 s (338 irreducible k-points) on 4 vCPUs, summing to 10 s.", "Together these used 95 vCPU-hours."]}}